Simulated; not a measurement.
{"formula": "Gd2GeO5", "space_group": "Pnma", "property": "dielectric response", "method": {"name": "r²SCAN finite displacements for the vibrations and the Born charges, by forces and Berry phases, and HSE06 perturbation theory for the electronic permittivity, at 0 K, in its magnetic order and averaged over that order's domains", "program": "dft", "known_error": "In our tests of this method on magnetic insulators in which HSE06 gave a value, most of them with a U, the electronic permittivity was typically 5% from the measured one (12 crystals, whose mean errors reached 10%), and the static one typically 7% (15, many measured at room temperature, whose mean errors reached 21%)."}, "notes": ["The indices and the reflectance, at normal incidence, hold well below the gap and above the vibrations, and the polarisability is by Clausius and Mossotti's relation. A single permittivity is a mean over directions, and the single index and the reflectance follow from the mean electronic permittivity. The principal indices are listed lowest first, and the birefringence is their spread.", "Tensors have x along a and y in the plane of a and b, and a Born tensor is that of the atom at its site's listed position, with a row for each direction of the field. An element's sites are numbered in the structure's order.", "The listed frequencies are harmonic, at Γ and transverse, with each degenerate set given once. Stability away from Γ wasn't calculated.", "The remaining notes are on the crystal's structure and ground state.", "The gap in r²SCAN is typically 20 to 30% too narrow, by our tests.", "r²SCAN can choose the wrong magnetic order, or give one to a crystal that really has none."], "caution": "Some of these results are doubtful; see the notes after them.", "structure": {"cell": {"a": 10.435, "b": 3.758, "c": 11.086}, "sites": [["Gd", "4c", 0.1028, 0.25, 0.2181], ["Gd", "4c", 0.1368, 0.25, 0.5555], ["Ge", "4c", 0.1816, 0.25, 0.8754], ["O", "4c", 0.0186, 0.25, 0.841], ["O", "4c", 0.2232, 0.25, 0.033], ["O", "4c", 0.2652, 0.25, 0.7313], ["O", "4c", 0.268, 0.25, 0.3779], ["O", "4c", 0.4905, 0.25, 0.104]], "relaxed_in": "r²SCAN", "starting_structure": "a guess, made by putting other elements into another crystal's structure, and relaxing or resizing it with learned potentials"}, "values": {"static_permittivity": 14.3, "electronic_permittivity": 3.66, "ionic_permittivity": 10.6, "refractive_index": 1.91, "principal_refractive_indices": [1.9, 1.906, 1.934], "birefringence": 0.034, "reflectance_below_the_gap": 0.098, "electronic_polarisability_Å3_per_formula_unit": 12.2, "static_permittivity_tensor": [[12.0, 0, 0], [0, 18.2, 0], [0, 0, 12.7]], "electronic_permittivity_tensor": [[3.61, 0, 0], [0, 3.74, 0], [0, 0, 3.63]], "born_charges_e": [{"site": "Gd1", "mean": 3.96, "tensor": [[4.06, 0, -0.25], [0, 4.0, 0], [-0.43, 0, 3.83]]}, {"site": "Gd2", "mean": 3.8, "tensor": [[3.83, 0, 0.26], [0, 3.97, 0], [0.13, 0, 3.59]]}, {"site": "Ge", "mean": 3.76, "tensor": [[3.23, 0, 0.18], [0, 4.36, 0], [0.37, 0, 3.69]]}, {"site": "O1", "mean": -2.18, "tensor": [[-2.79, 0, -0.51], [0, -2.24, 0], [-0.46, 0, -1.52]]}, {"site": "O2", "mean": -2.3, "tensor": [[-1.92, 0, 0.1], [0, -2.27, 0], [0.05, 0, -2.71]]}, {"site": "O3", "mean": -2.34, "tensor": [[-2.21, 0, -0.07], [0, -2.4, 0], [-0.11, 0, -2.41]]}, {"site": "O4", "mean": -2.21, "tensor": [[-1.73, 0, 0.11], [0, -3.01, 0], [0.2, 0, -1.9]]}, {"site": "O5", "mean": -2.48, "tensor": [[-2.46, 0, -0.21], [0, -2.41, 0], [-0.28, 0, -2.56]]}], "infrared_active_frequencies_cm-1": [88, 94, 108, 115, 117, 138, 141, 164, 180, 183, 210, 218, 232, 247, 275, 283, 297, 298, 317, 347, 355, 365, 385, 395, 424, 460, 473, 483, 505, 523, 624, 636, 644, 692, 717, 794, 814], "permittivity_that_each_adds": [0.02, 0.02, 0.0, 0.04, 0.4, 0.01, 0.41, 0.07, 0.46, 0.86, 0.18, 0.62, 0.03, 0.17, 3.45, 0.54, 0.91, 0.06, 0.63, 0.32, 0.01, 0.02, 0.14, 0.4, 0.4, 0.01, 0.01, 0.02, 0.02, 0.01, 0.01, 0.1, 0.18, 0.01, 0.01, 0.07, 0.01], "other_optical_frequencies_cm-1": [69, 70, 75, 82, 82, 92, 103, 106, 107, 110, 126, 131, 134, 145, 146, 154, 159, 188, 196, 217, 226, 236, 237, 258, 280, 281, 289, 305, 316, 332, 342, 358, 359, 368, 373, 375, 383, 385, 426, 437, 445, 446, 447, 460, 501, 509, 530, 625, 626, 626, 632, 667, 675, 714, 776, 796], "highest_polar_longitudinal_frequency_cm-1": 831}, "measured": ["Measured on Gd2GeO5 (P21/c): refractive index 1.941."], "ground_state": {"method": "r²SCAN", "program": "dft", "energy_above_hull_meV_per_atom": 7, "magnetic_order": "ferrimagnetic", "kind_of_order_is_decided_in_this_method": false}, "notes_on_the_results": {"notes": ["Those differ slightly, which adds to the error of any difference between the runs, and can by itself fail a check.", "Perturbation theory here doesn't take r²SCAN with spin, so the electronic permittivity is HSE06's, on the same structure. The field's k-mesh was a little too coarse. So HSE06's response is corrected by half of the change that PBEsol shows from that mesh to a converged one, since HSE06's electronic permittivity changed by about that share in our tests. Uncorrected, the mean electronic permittivity is 3.62.", "Of the 10.6 that the ions add to the mean permittivity, 3.45 comes from the vibration at 275 cm⁻¹ (kinetic energy 86% O and 12% Gd), 0.91 from that at 297 cm⁻¹ (94% O) and 0.86 from that at 183 cm⁻¹ (46% Gd, 33% O and 21% Ge). The lowest vibration that adds 0.1 or more is at 117 cm⁻¹ (64% Gd, 23% O and 13% Ge), and adds 0.40. The polar vibrations' mean frequency, weighted by what each adds and taken over inverse squares, is 234 cm⁻¹.", "The lowest optical vibration's kinetic energy is 74% Gd and 18% O, and the highest one's 86% O and 13% Ge.", "The structure's symmetry forbids piezoelectricity.", "For comparison, the crystal was relaxed again and calculated wholly in PBEsol. Its volume there is 1.2% smaller. Its gap on the k-mesh is then 3.14 eV. That gives a mean electronic permittivity of 4.32 and a static one of 15.0, with the lowest vibration at 68 cm⁻¹. That relaxation, and any run in PBEsol with phonons or Berry phases, count in this record's times, but not in its values.", "The remaining notes are on the crystal's structure and ground state.", "The crystal lies 7 meV per atom above another structure of this formula, one from the Materials Project in space group P2_1/c.", "The magnetic order is undecided, since the lowest states are too close to rank with confidence.", "The gap depends on the order: in r²SCAN and on the same k-points, another state, with opposed spins and no net moment, has a gap that is 0.06 eV wider."]}, "run_times": {"this_property": ["r²SCAN finite-difference Γ-point phonons with their ground state (32 atoms, 24 k-points, spin-polarised): 32 min on 16 vCPUs (AMD EPYC).", "r²SCAN single point with Berry-phase polarisation, 129 runs (32 atoms, 36 k-points, spin-polarised): 19 to 75 s each on 16 vCPUs, summing to 64 min.", "HSE06 single point (32 atoms, 6 k-points, spin-polarised): 34 s on 16 vCPUs (AMD EPYC).", "HSE06 DFPT permittivity and Born charges with their ground state (32 atoms, 6 k-points, spin-polarised): 17 min on 32 vCPUs (Intel Xeon).", "PBEsol single point (32 atoms, 24 k-points, spin-polarised): 65 s on 4 vCPUs (AMD EPYC).", "PBEsol single point (32 atoms, 90 k-points, spin-polarised): 63 s on 16 vCPUs (AMD EPYC).", "PBEsol single point (32 atoms, 90 k-points, spin-polarised): 74 s on 16 vCPUs (Intel Xeon).", "PBEsol single point with band energies, 2 runs (32 atoms, 90 k-points, spin-polarised): 50 s (bands at 33 k-points) and 83 s (bands at 78 k-points) on 16 vCPUs (AMD EPYC).", "PBEsol DFPT permittivity and Born charges with their ground state (32 atoms, 6 k-points, spin-polarised): 5.5 min on 16 vCPUs (Intel Xeon).", "PBEsol DFPT permittivity and Born charges with their ground state (32 atoms, 24 k-points, further k-points of its own for the field's response, spin-polarised): 1.9 min on 16 vCPUs (AMD EPYC).", "PBEsol relaxation (32 atoms, 24 k-points, spin-polarised, 5 steps): 36 s on 16 vCPUs (AMD EPYC).", "PBEsol single point with band energies, 2 runs (32 atoms, 90 k-points, spin-polarised): 1.7 min (bands at 41 k-points) and 3.8 min (bands at 56 k-points) on 16 vCPUs.", "PBEsol DFPT Γ-point phonons, permittivity and Born charges with their ground state (32 atoms, 24 k-points, further k-points of its own for the field's response, spin-polarised): 4.2 min on 16 vCPUs (AMD EPYC).", "Together these used 41 vCPU-hours."]}}